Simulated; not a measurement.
{"formula": "Ti2PtZn", "space_group": "I4/mmm", "property": "plasma frequency and Fermi velocity", "method": {"name": "r²SCAN", "program": "Our DFT code and BoltzTraP2 26.3.1", "known_error": "In our tests on 28 metals, its plasma frequencies missed the measured ones by 13% in the median and were mostly too high, most of all in the magnets Fe and FeSn, at 1.7 and 2.6 times the measured."}, "notes": ["BoltzTraP2 interpolated the bands from 168 irreducible k-points. The sums over the Fermi surface are at 300 K, without spin–orbit coupling. The plasma frequency is Drude's, unscreened. All electrons are taken to have one mean free path λ, which isn't calculated. Correlations that make electrons heavier are left out.", "These are the figures of the magnetic order that is given, and can change much with that order.", "The remaining notes are on the crystal's structure and ground state.", "r²SCAN can give a metal moments that are too large, or that the real one lacks, and can choose the wrong order."], "values": {"plasma_frequency_eV": 5.31, "rms_fermi_velocity_1e5_m_per_s": 4.85, "resistivity_times_mean_free_path_1e-16_ohm_m2": 8.99, "lowest_plasma_frequency_eV": 5.22, "highest_plasma_frequency_eV": 5.5, "resistivity_times_mean_free_path_along_best_axis_1e-16_ohm_m2": 8.59, "resistivity_times_mean_free_path_along_worst_axis_1e-16_ohm_m2": 9.91}, "structure": {"cell": {"a": 3.949, "c": 7.887}, "sites": [["Ti", "4d", 0, 0.5, 0.25], ["Pt", "2a", 0, 0, 0], ["Zn", "2b", 0, 0, 0.5]], "relaxed_in": "r²SCAN", "starting_structure": "a calculated one from the Open Quantum Materials Database"}, "ground_state": {"method": "r²SCAN", "program": "our DFT code", "energy_above_hull_meV_per_atom": 64, "magnetic_order": "antiferromagnetic"}, "repeats": [{"of": "a sum over the Fermi surface", "report": ["Fermi surface at 300 K, on the structure that our DFT code relaxed, by BoltzTraP2 on VASP's bands in r²SCAN without spin–orbit coupling.", "The plasma frequency is 5.22 eV in the ab plane and 5.51 along c, with a root mean square of 5.32. The root-mean-square velocity is 4.86 × 10⁵ m/s. On its own k-mesh and at 300 K, this sum has 0.70 states per eV and atom at the Fermi level.", "With one mean free path for all electrons, the resistivity times that path is 8.59 × 10⁻¹⁶ Ω m² in the ab plane and 9.89 along c, with a harmonic mean of 8.98.", "Each run chooses its own uniform k-mesh, which here has 1,690 points, so part of any difference from another run may be the mesh's."], "run_times": {"this_calculation": ["BoltzTraP2, band interpolation and Boltzmann transport, 2 runs (8 atoms, 16 bands): 8 s (72 irreducible k-points) and 11 s (168 irreducible k-points) on 4 vCPUs (Intel Xeon)."]}}], "notes_on_the_results": {"notes": ["The plasma frequency is 5.22 eV in the ab plane and 5.50 along c, with a root mean square of 5.31. On their own k-mesh, these sums have 0.71 states per eV and atom at the Fermi level.", "The resistivity times λ is 8.59 × 10⁻¹⁶ Ω m² in the ab plane and 9.91 along c, with a harmonic mean of 8.99."]}, "run_times": {"this_property": ["Our DFT code, r²SCAN single point with band energies, 3 runs (8 atoms, 1,728 k-points, spin-polarised): from 23 s (bands at 320 k-points) to 33 s (bands at 168 k-points) on 16 vCPUs, summing to 83 s.", "BoltzTraP2, band interpolation and Boltzmann transport, 2 runs (8 atoms, 16 bands): 10 s (72 irreducible k-points) and 10 s (168 irreducible k-points) on 4 vCPUs (Intel Xeon).", "Together these used 23 vCPU-minutes."]}}